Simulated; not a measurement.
{"formula": "Sr6P3N", "space_group": "R-3", "property": "band gap", "method": {"name": "HSE06, without phonons or spin–orbit coupling, but for the values that name the coupling", "program": "dft", "known_error": "In our tests on 150 semiconductors to which it gave 1 to 4 eV, HSE06 missed the measured gap by 0.3 eV on average, and was up to about 1 eV too narrow in ionic ones."}, "notes": ["Coordinates of k are in the reciprocal axes of the conventional cell."], "structure": {"cell": {"a": 12.554, "c": 13.721}, "sites": [["Sr", "18f", 0.0308, 0.1982, 0.4008], ["Sr", "18f", 0.0307, 0.186, 0.8943], ["P", "18f", 0.0477, 0.2708, 0.1898], ["N", "3a", 0, 0, 0], ["N", "3b", 0, 0, 0.5]], "relaxed_in": "r²SCAN+rVV10", "starting_structure": "a calculated one from the Open Quantum Materials Database"}, "values": {"band_gap_eV": 1.54, "gap_type": "indirect", "valence_top_at": "zone-boundary point k = (0.5, 0.5, 0)", "conduction_bottom_at": "Γ", "least_direct_gap_eV": 1.74, "least_direct_gap_at": "Γ", "band_gap_with_spin_orbit_eV": 1.54}, "ground_state": {"method": "r²SCAN+rVV10", "program": "dft", "energy_above_hull_meV_per_atom": 55, "band_gap_eV": 1.12, "magnetic_order": "none"}, "notes_on_the_results": {"notes": ["Spin–orbit coupling doesn't change the gap in r²SCAN on this structure, and so is taken not to change HSE06's."]}, "run_times": {"this_property": ["HSE06 single point (20 atoms, 32 k-points): 20 s on 32 vCPUs (AMD EPYC).", "r²SCAN single point (20 atoms, 3×3×3 k-mesh): 17 s on 4 vCPUs (AMD EPYC).", "r²SCAN single point (20 atoms, 81 k-points): 8 s on 16 vCPUs (AMD EPYC).", "r²SCAN single point with band energies, 2 runs (20 atoms, 3×3×3 k-mesh): 13 s (bands at 40 k-points) and 14 s (bands at 31 k-points) on 16 vCPUs (AMD EPYC).", "r²SCAN+SOC single point with band energies (20 atoms, 3×3×3 k-mesh, with a search for the band edges over many further k-points): 17 s on 16 vCPUs (AMD EPYC).", "Together these used 26 vCPU-minutes.", "Of these, the runs added for a study of the band edges with spin–orbit coupling (methods run: r²SCAN, r²SCAN+SOC) used 15 vCPU-minutes.", "A calculation may also rest on runs that weren't added for it."]}}